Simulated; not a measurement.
{"formula": "LaS", "space_group": "Fm-3m", "property": "the elastic constants, and the bulk, shear and Young's moduli, in a hybrid", "method": {"name": "small strains in a hybrid, starting from the crystal as relaxed in r²SCANh", "program": "dft", "run_in": "r²SCANh", "as_run": ["The DFT code strained the relaxed crystal in r²SCANh. Its stresses are corrected for a coarse k-mesh by runs of r²SCAN. r²SCAN has next to no gap there, so that correction is rough. With unscreened exchange a metal's shear constants may be further off."], "in_general": "The crystal is strained slightly along each independent direction, in the hybrid that relaxed it and its own magnetic order. Each cell's atoms are relaxed on a coarse k-mesh, and r²SCAN's change of stress on a fine one corrects for that, except in a magnetic or correlated insulator, or where a strain nearly closes r²SCAN's gap. The moduli are Hill's means at 0 K. The DFT code relaxes the crystal and each strained cell's atoms, and gives the stresses. Our own scripts combine them and fit the constants."}, "caution": "Some of these results are doubtful; see the notes after them.", "structure": {"cell": {"a": 5.881}, "sites": [["La", "4a", 0, 0, 0], ["S", "4b", 0.5, 0.5, 0.5]], "relaxed_in": "r²SCANh", "starting_structure": "a measured one from the Crystallography Open Database"}, "values": {"bulk_modulus_in_GPa": 87, "shear_modulus_in_GPa": 42, "Young's_modulus_in_GPa": 108}, "notes_on_the_results": {"notes": ["The DFT code strained the relaxed crystal in r²SCANh. Its stresses are corrected for a coarse k-mesh by runs of r²SCAN. r²SCAN has next to no gap there, so that correction is rough. With unscreened exchange a metal's shear constants may be further off.", "Elastic constants in GPa (atoms relaxed under strains of about 2%): C₁₁ = 204, C₁₂ = 28.2, C₄₄ = 24.3.", "A polycrystal, by Hill's mean: bulk modulus 86.6 GPa, shear modulus 41.9 GPa, Young's modulus 108 GPa, Poisson's ratio 0.29. The crystal is so anisotropic that the mean is only a rough guide, since Reuss's and Voigt's bounds put the shear modulus between 34.1 and 49.6 GPa.", "With 1,331 k-points on the coarse mesh in place of 1,024, the bulk and shear moduli are 86.7 and 42.4 GPa, and single strains' stiffnesses move by up to 3%.", "Held at the hybrid's lattice and not its own, and with its atoms relaxed, r²SCAN gives a bulk modulus of 86.0 GPa and a shear modulus of 41.6 GPa."], "on_the_method": {"caveats": ["With 1,331 k-points on the coarse mesh in place of 1,024, the bulk and shear moduli are 86.7 and 42.4 GPa, and single strains' stiffnesses move by up to 3%."]}}, "run_times": {"this_calculation": ["r²SCAN relaxation in a fixed cell for the elastic constants (2 atoms, 20×20×20 k-mesh, 1 step): 4 s on 4 vCPUs (AMD EPYC).", "r²SCAN relaxation in a fixed cell for the elastic constants, 2 runs (2 atoms, 20×20×20 k-mesh, 1 step): 6 to 9 s each on 16 vCPUs (AMD EPYC).", "r²SCANh relaxation in a fixed cell for the elastic constants, 2 runs (2 atoms, 1,024 k-points, 1 step): 70 to 73 s each on 16 vCPUs (AMD EPYC).", "r²SCAN single point for the elastic constants, 6 runs (2 atoms): from 3 s (1,024 k-points) to 21 s (20×20×20 k-mesh) on 4 vCPUs (AMD EPYC), summing to 52 s.", "r²SCANh single point for the elastic constants, 2 runs (2 atoms, 11×11×11 k-mesh): 63 to 79 s each on 16 vCPUs.", "Together these used 84 vCPU-minutes."]}}